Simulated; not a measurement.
{"formula": "K2FePt2O6", "space_group": "C2/m", "property": "relaxed structure and formation energy", "method": {"name": "r²SCAN+U (U = 2.5 eV on Fe)", "program": "our DFT code", "known_error": "On oxides and halides with a U in our tests, it missed measured formation enthalpies by 0.03 eV per atom and volumes by 1% on average. Its competing phases and elements may have used any of our builds. Put on one zero, their energies agreed within 0.13 meV per atom in nine of ten, but about one magnetic run in fifty ended in another state."}, "notes": ["A learned potential took the relaxation's first steps, and DFT finished it. No distortion of lower symmetry was looked for, except any that an order of spins or orbitals brings, so the crystal may be unstable against one.", "The values with spin–orbit coupling rest on a further run, with no atom moved and the spins started along c. All the others leave it out. In our tests on six compounds, our DFT code and VASP differed by 0.01 eV per atom on average in the coupling's effect on the formation energy.", "The hull is built from a list of measured and predicted phases of these elements, in the same method. Most of those were relaxed by a learned potential and then loosely by DFT, which in a few left the potential's cell as it was.", "The energies of the metals with a U, and of O₂, F₂ and Cl₂, each have a shift that is fitted to measured formation enthalpies.", "A label such as O1 counts that element's sites, in the structure's order.", "The formation energy is relative to bcc K, Fe's fitted energy, fcc Pt and O₂'s fitted energy.", "Our list of phases has no other structure of this formula, so none was compared.", "Its gap is called direct or indirect in the zone of the magnetic cell, which is twice as large as the crystal's primitive cell and folds its bands.", "In our tests on oxides, the gap in r²SCAN with a U missed measured ones by 0.5 eV on average, and was about as often too wide as too narrow.", "r²SCAN+U can choose the wrong magnetic order, or give one to a crystal that really has none."], "caution": "Some of these results are doubtful; see the notes after them.", "values": {"formation_energy_eV_per_atom": -1.264, "energy_above_hull_meV_per_atom": 39, "band_gap_eV": 1.11, "gap_is_direct": false, "least_direct_gap_eV": 1.13, "density_g_per_cm3": 6.69, "volume_Å3_per_atom": 14.0, "magnetic_order": "antiferromagnetic", "kind_of_order_is_decided_in_this_method": true, "net_moment_μB_per_formula_unit": 0.0, "formation_energy_with_spin_orbit_eV_per_atom": -1.279, "band_gap_with_spin_orbit_eV": 1.17, "dimensions_of_bonding": 3, "is_polar": false, "nearest_neighbours_Å": {"Pt–O": 2.04, "Fe–O": 2.13, "K–O": 2.69}, "neighbours": {"K": "6 O (4 at 2.69 and 2 at 2.71 Å)", "Fe": "6 O (4 at 2.13 and 2 at 2.15 Å) [FeO₆ octahedron, angles 80 to 100°]", "Pt": "6 O (2 at 2.04 and 4 at 2.05 Å) [PtO₆ octahedron, angles 79 to 99°]", "O1": "2 Pt at 2.04 Å, 1 Fe at 2.15 Å and 2 K at 2.71 Å", "O2": "2 Pt at 2.05 Å, 1 Fe at 2.13 Å and 2 K at 2.69 Å"}, "shortest_distances_of_other_pairs_Å": {"K–K": 3.09, "Pt–Pt": 3.14, "Fe–Pt": 3.15, "K–Fe": 3.47, "K–Pt": 3.5}, "lowest_mixture_of_other_formulas": [{"formula": "K2Pt3O7", "space_group": "Pnma", "share_of_atoms": 0.636, "formation_energy_eV_per_atom": -1.087, "structure_is_by_analogy": true}, {"formula": "KFeO2", "space_group": "Pbca", "share_of_atoms": 0.242, "formation_energy_eV_per_atom": -1.802, "structure_is_from": "the Materials Project"}, {"formula": "K2Fe4O7", "space_group": "P-31m", "share_of_atoms": 0.099, "formation_energy_eV_per_atom": -1.768, "structure_is_from": "the Materials Project"}, {"formula": "Pt", "share_of_atoms": 0.023}], "energy_above_that_mixture_meV_per_atom": 39}, "structure": {"cell": {"a": 5.449, "b": 9.471, "c": 6.215, "beta": 106.22}, "sites": [["K", "4g", 0, 0.1631, 0], ["Fe", "2c", 0, 0, 0.5], ["Pt", "4h", 0, 0.3341, 0.5], ["O", "4i", 0.2944, 0, 0.3311], ["O", "8j", 0.2249, 0.1726, 0.6664]], "relaxed_in": "r²SCAN+U (U = 2.5 eV on Fe)", "before_relaxation": {"source": "a calculated one from the Alexandria database", "space_group": "C2/m", "cell": {"a": 5.516, "b": 9.619, "c": 6.305, "beta": 106.32}, "sites": [["K", "4g", 0, 0.1634, 0], ["Fe", "2c", 0, 0, 0.5], ["Pt", "4h", 0, 0.3341, 0.5], ["O", "4i", 0.2925, 0, 0.3322], ["O", "8j", 0.2251, 0.1733, 0.6665]]}}, "notes_on_the_results": {"notes": ["The lowest orders that were compared lie within 1 meV per magnetic atom of each other, so in this method the crystal would order only below about 10 K, if at all, unless other pairs of spins couple more strongly.", "Through its 6 O, Fe shares edges with 6 Pt. Through its 6 O, Pt shares edges with 3 Fe and 3 Pt. That count leaves out K.", "Occupations of the d shells' natural orbitals, out of 1 for each spin, with U = 2.5 eV on Fe: Fe, majority 1.00 × 2, 0.99 × 3 and minority 0.96, 0.12, 0.11, 0.03 × 2.", "The electrons with a U may settle in several states, and this is the lowest that a search found in this cell."]}, "run_times": {"relaxation_and_ground_state": ["The learned potential PET-OMat, first guess at the structure, which DFT may not use (11 atoms): 9 s on 4 vCPUs (AMD EPYC).", "Our DFT code, r²SCAN+U single point, 10 runs: from 9 s (11 atoms, 80 k-points, light settings) to 46 s (11 atoms, 80 k-points, spin-polarised) on 4 vCPUs (Intel Xeon), summing to 4.8 min.", "Our DFT code, r²SCAN+U single point, 8 runs (spin-polarised): from 16 s to 36 s (both of those: 22 atoms, 40 k-points, light settings) on 16 vCPUs (Intel Xeon), summing to 3.4 min.", "Our DFT code, r²SCAN+U search for the lowest filling of the orbitals, 2 runs (spin-polarised, light settings): 20 s (22 atoms, 9 k-points) and 79 s (11 atoms, 18 k-points) on 4 vCPUs (Intel Xeon).", "Our DFT code, r²SCAN+U relaxation (11 atoms, 80 k-points, spin-polarised, 6 steps): 32 s on 16 vCPUs (Intel Xeon).", "Our DFT code, r²SCAN+U single point with band energies, 4 runs (22 atoms, spin-polarised): from 18 s (30 k-points, bands at 14 k-points) to 68 s (147 k-points, bands at 27 k-points) on 16 vCPUs (Intel Xeon), summing to 2.6 min.", "Our DFT code, r²SCAN+U+SOC single point with band energies (22 atoms, 30 k-points, bands at 14 k-points): 33 s on 16 vCPUs (Intel Xeon).", "Together these used 2.3 vCPU-hours."]}}